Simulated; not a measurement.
{"formula": "FrKPo2", "space_group": "P-6m2", "property": "Bader charges", "method": {"name": "r²SCAN+rVV10, with Bader's analysis of the density", "program": "our DFT code", "known_error": "In our tests on over 100 crystals, our DFT code's and VASP's mean charges of an element differed by 0.01 e in the median, and by about 0.3 e at most, in perchlorates, where our DFT code's match a calculation with all the electrons."}, "notes": ["A Bader charge is not an oxidation state: in a salt it's usually smaller, and in an alloy it also counts how the atoms share the space.", "Our own script averages the atoms' charges, and gives any maximum of the density on a bond between two like atoms of a non-metal or metalloid to those atoms.", "The values leave out spin–orbit coupling.", "The remaining notes are on the crystal's structure and ground state.", "Nearly all the compounds of Fr and Po from which the hull is built are copies of like elements' compounds, so a missing competing phase is likelier than usual.", "Without spin–orbit coupling, the gap in r²SCAN+rVV10 of a compound of Pb, Bi or Po can be far wider than the real one, as it is in PbTe and Bi₂Te₃.", "With spin–orbit coupling a gap in r²SCAN+rVV10 is usually too narrow, so it needn't be nearer the real one than the gap without."], "structure": {"cell": {"a": 5.881, "c": 7.031}, "sites": [["Fr", "1a", 0, 0, 0], ["K", "1d", "1/3", "2/3", 0.5], ["Po", "2i", "2/3", "1/3", 0.2885]], "relaxed_in": "r²SCAN+rVV10", "starting_structure": "a guess, made by putting other elements into another crystal's structure, with its cell estimated from like compounds, by learned potentials and a fit to DFT's volumes"}, "values": {"mean_charges_e": {"Fr": 0.73, "K": 0.8, "Po": -0.76}, "mean_basin_volumes_Å3": {"Fr": 48.1, "K": 25.7, "Po": 61.8}}, "ground_state": {"method": "r²SCAN+rVV10", "program": "our DFT code", "energy_above_hull_meV_per_atom": 67, "magnetic_order": "none"}, "notes_on_the_results": {"notes": ["The basins leave out 6% of the cell, where the density is under 0.001 electrons per bohr³.", "The remaining notes are on the crystal's structure and ground state.", "Spin–orbit coupling takes the ground state's density of states at the Fermi level from 0.00 to 0.26 per eV per atom."]}, "run_times": {"this_property": ["Our DFT code, r²SCAN+rVV10 single point with Bader charges (4 atoms, 294 k-points): 31 s on 4 vCPUs (Intel Xeon)."]}}